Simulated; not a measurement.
{"material": "amorphous SiO₂/largely crystalline HfO₂ with an oxide layer of 50% Pa and 50% Ti, at 3.6×10¹⁴ cations/cm²", "family": "thinner and thicker dipole layers between amorphous silica and largely crystalline hafnia", "design": {"dopant": "Pa", "codopant": "Ti", "share": 50, "cations": 4}, "added_cations_1e14_per_cm2": {"Pa": 1.81, "Ti": 1.81}, "method": "Learned potentials made this structure. NEP89 quenched the two films, and PET-MAD relaxed them, and then, with every mass set to 25 u, melted the middle of the stack at 5000 K, held it at 3200 K for 4.5 ps, cooled it to 1400 K in 9 ps and then to 100 K, and relaxed it. r²SCAN at 500 eV (PAW, Γ point, dipole correction) then relaxed it for up to 12 steps, towards 0.12 eV/Å. Atoms tagged 0 stayed where the potentials put them, and those tagged 2 moved as one body. The undoped stacks' and crystalline oxides' values were calculated beforehand in the DFT code, with the same PAW files. A threshold shift is the vacuum step of a blank, which is the same stack with a layer of HfO₂, less this stack's. The blank's layer has as many cations as this one. What HSE06 adds to the blank is taken from a blank with eight. No cell was tested for whether bonds still join the silica to the hafnia.", "check_against_measurements": "At this dose the method failed its check. With La, Al and Y, mean shifts from the blank were 0.165 V off, where predicting no shift gives 0.166, though the three came out in the measured order. From the stack with no layer, which wasn't the check's zero, they were 0.05 V off. The measured values were interpolated or scaled from other doses, and the other elements and quantities are unchecked at this one. No measured shift was compared for Pa. Measured with Ti alone, in other stacks: about +0.25 V for 1 nm of its oxide (Maeng et al., Applied Physics Letters 96, 082905, 2010).", "limits": "There is no silicon channel, gate metal or fixed charge, and the layer was put at the interface by hand. The potentials have no explicit long-range electrostatics. PET-MAD's energies favour large dipoles more than r²SCAN's do, so it probably exaggerates differences between layers. The slab's free faces can set its gap. The melt's height is fixed by an assumed volume for each oxide, which the added thickness mostly repeats.", "note": "This is one small glass. Its step scatters from glass to glass by 0.6 to 1.2 V, depending on the layer, so only the mean of many is a prediction. A state's shares are as the DFT code divides it among the atoms, and another division would give other shares.", "zero_of_the_shifts": "The blank only adds HfO₂ to HfO₂, which should shift nothing, yet its vacuum step lies 0.21 ± 0.05 V from that of the stack with no layer, for an unknown cause. So the zero of these shifts is unsure by about that much, and those from the blank were mostly more negative than the measured ones. This layer's mean shift is negative from the blank and positive from the stack with no layer, so the calculation doesn't show which way it moves a threshold.", "threshold_shift_of_all_cells_V": {"mean": -0.113, "standard_error": 0.058, "cells": 128, "mean_from_the_stack_with_no_layer": 0.1}, "r2SCAN": {"vacuum_step_hafnia_less_silica_eV": -1.455, "slab_gap_eV": 3.182, "highest_filled_state_shares": {"O": 0.93, "Si": 0.0, "Hf": 0.04, "Ti": 0.0, "Pa": 0.03}, "lowest_empty_state_shares": {"O": 0.09, "Si": 0.0, "Hf": 0.01, "Ti": 0.0, "Pa": 0.9}, "threshold_shift_V": 0.762, "largest_force_left_eV_per_angstrom": 0.068, "dopants": {"Pa": {"effective_coordination_number": 4.63, "oxygen_bond_angstrom": 2.138, "share_of_its_oxygens_on_Si": 0.3, "share_of_its_oxygens_on_Hf": 0.6}, "Ti": {"effective_coordination_number": 4.35, "oxygen_bond_angstrom": 1.861, "share_of_its_oxygens_on_Si": 0.33, "share_of_its_oxygens_on_Hf": 0.44}}, "Si_O_Si_bridges": 44, "oxygens_on_one_Si": 8, "O_O_bonds": 0}, "structure_from_the_learned_potentials": {"cell_angstrom": [10.5, 10.5, 28.0], "elements": "O Si O O Si O O O O O O O Si Si O O Si Si O O Si O O O O O O Si Si O Si Si O Si Si Si O Si O O O Si Si O O O O O Si Si O O Si Si O O O O O O Si O O O O Si O O O O Si O O O O Hf O O Hf O O O O O O O Hf O O O O O O Hf O O O O Hf O O O Hf Hf O O Hf Hf O O O O O O O O Hf O Hf O Hf Hf O Hf O Hf O Hf O Hf Hf O Hf O O Hf O Hf Hf O O Hf O Hf O Ti O O O O O Pa O Ti O Pa O", "tags": "1110101000100111000001001001111110110001010111110001001000010100101100101222221122111122212121221122121111222111111212221222212121112121222112111111111111111", "positions_angstrom": [[2.348, 5.156, 10.421], [1.796, 6.512, 11.078], [0.05, 1.197, 10.222], [10.174, 3.996, 5.369], [6.818, 1.273, 11.854], [6.128, 1.006, 5.847], [5.936, 1.089, 10.486], [4.032, 7.667, 8.47], [0.287, 7.834, 7.684], [8.171, 8.088, 8.034], [9.719, 0.717, 14.529], [9.475, 1.37, 5.76], [5.433, 10.312, 6.741], [3.077, 3.935, 9.646], [9.498, 9.24, 10.018], [7.925, 5.899, 12.924], [9.619, 8.668, 8.434], [2.504, 10.096, 7.002], [2.319, 4.42, 5.747], [2.261, 8.677, 6.2], [0.765, 8.012, 6.14], [7.282, 7.013, 10.229], [1.303, 0.606, 6.63], [10.314, 9.224, 5.529], [6.191, 7.754, 12.52], [5.412, 8.695, 6.423], [7.575, 3.194, 5.67], [4.381, 4.815, 14.362], [3.01, 8.648, 12.304], [4.447, 3.488, 10.388], [5.215, 7.82, 13.813], [9.176, 0.369, 10.246], [10.19, 3.948, 9.93], [4.936, 7.294, 7.166], [5.324, 3.874, 11.695], [0.532, 2.696, 10.597], [6.409, 2.52, 7.973], [6.594, 1.3, 9.034], [6.242, 6.45, 7.613], [2.008, 2.741, 9.895], [8.523, 5.543, 8.592], [6.926, 6.507, 11.753], [10.264, 0.127, 6.414], [8.177, 1.146, 9.233], [8.906, 8.79, 13.239], [2.939, 7.02, 12.118], [6.413, 6.31, 17.655], [4.07, 8.928, 13.494], [9.132, 2.937, 6.077], [0.816, 5.0, 6.001], [6.099, 10.469, 8.224], [1.788, 7.6, 9.854], [6.217, 2.586, 6.348], [9.75, 4.507, 8.466], [0.4, 6.6, 11.902], [9.269, 3.171, 7.681], [0.504, 5.069, 7.599], [4.152, 6.164, 6.289], [0.719, 6.55, 5.436], [3.589, 9.162, 10.854], [3.755, 4.588, 6.52], [4.387, 3.953, 13.001], [2.544, 9.824, 8.594], [3.454, 4.271, 8.084], [5.867, 5.348, 11.412], [7.463, 6.754, 8.606], [6.572, 2.885, 12.026], [6.373, 0.394, 13.11], [3.888, 0.28, 6.6], [4.923, 3.544, 6.021], [3.04, 8.551, 9.442], [9.679, 10.195, 7.876], [1.189, 6.016, 16.852], [2.894, 2.46, 20.611], [0.168, 2.452, 20.806], [4.298, 7.702, 21.101], [2.926, 0.703, 22.562], [8.177, 0.704, 22.563], [1.332, 4.164, 15.954], [4.057, 0.58, 19.0], [0.162, 5.949, 20.81], [8.172, 4.203, 22.577], [1.818, 3.881, 17.899], [9.447, 4.247, 18.988], [1.084, 2.204, 15.28], [6.346, 9.107, 17.888], [9.544, 4.199, 21.102], [2.922, 4.201, 22.572], [0.487, 0.697, 22.621], [2.985, 4.427, 15.04], [2.885, 5.946, 20.614], [4.002, 5.956, 17.015], [8.135, 5.946, 20.616], [8.187, 5.724, 18.409], [8.144, 2.462, 20.616], [0.168, 9.447, 20.802], [6.808, 4.09, 18.931], [3.975, 7.721, 18.89], [1.635, 2.451, 22.194], [8.174, 7.7, 22.567], [1.507, 9.131, 12.703], [5.733, 7.706, 22.631], [5.093, 7.732, 17.104], [0.172, 0.727, 16.451], [8.916, 6.27, 16.505], [1.726, 0.983, 17.959], [4.298, 4.203, 21.101], [6.886, 2.455, 22.198], [5.414, 9.451, 20.81], [7.665, 3.947, 16.75], [9.552, 2.214, 16.97], [6.035, 8.226, 15.171], [9.11, 7.705, 18.758], [4.052, 4.292, 19.0], [1.13, 9.387, 16.813], [0.483, 7.7, 22.626], [5.498, 4.393, 17.433], [5.738, 0.703, 22.624], [9.55, 7.698, 21.098], [5.73, 4.203, 22.63], [8.182, 9.656, 18.489], [4.303, 0.705, 21.098], [2.922, 7.7, 22.569], [6.882, 5.952, 22.202], [5.419, 2.456, 20.809], [8.3, 2.574, 18.452], [5.411, 5.954, 20.815], [2.525, 9.487, 18.37], [2.892, 9.45, 20.613], [2.586, 5.979, 18.442], [0.031, 7.671, 16.907], [10.273, 4.366, 14.684], [1.634, 9.447, 22.194], [1.441, 7.714, 18.611], [8.144, 9.45, 20.614], [3.026, 2.417, 18.537], [0.48, 4.198, 22.628], [9.554, 0.699, 21.096], [6.884, 9.452, 22.196], [4.605, 2.434, 17.205], [9.42, 0.671, 19.011], [1.63, 5.947, 22.198], [6.624, 0.58, 15.744], [5.389, 0.485, 17.333], [8.37, 2.963, 13.988], [10.15, 2.506, 13.907], [0.371, 2.774, 12.233], [0.225, 7.583, 14.84], [9.048, 9.571, 16.62], [8.381, 0.729, 11.662], [6.967, 0.989, 18.433], [7.79, 10.009, 14.492], [4.518, 6.408, 14.138], [0.09, 8.0, 13.149], [5.691, 4.479, 15.289], [8.115, 4.86, 14.877], [3.944, 9.488, 16.898]]}, "structure_after_r2SCAN": {"cell_angstrom": [10.5, 10.5, 28.0], "elements": "O Si O O Si O O O O O O O Si Si O O Si Si O O Si O O O O O O Si Si O Si Si O Si Si Si O Si O O O Si Si O O O O O Si Si O O Si Si O O O O O O Si O O O O Si O O O O Si O O O O Hf O O Hf O O O O O O O Hf O O O O O O Hf O O O O Hf O O O Hf Hf O O Hf Hf O O O O O O O O Hf O Hf O Hf Hf O Hf O Hf O Hf O Hf Hf O Hf O O Hf O Hf Hf O O Hf O Hf O Ti O O O O O Pa O Ti O Pa O", "tags": "1110101000100111000001001001111110110001010111110001001000010100101100101222221122111122212121221122121111222111111212221222212121112121222112111111111111111", "positions_angstrom": [[2.39, 5.131, 10.438], [1.879, 6.512, 11.061], [0.061, 1.2, 10.205], [10.174, 3.996, 5.369], [6.805, 1.279, 11.852], [6.128, 1.006, 5.847], [5.938, 1.096, 10.485], [4.032, 7.667, 8.47], [0.287, 7.834, 7.684], [8.171, 8.088, 8.034], [10.0, 0.93, 14.485], [9.475, 1.37, 5.76], [5.433, 10.312, 6.741], [3.115, 3.927, 9.633], [9.513, 9.245, 10.024], [8.049, 6.014, 12.805], [9.619, 8.668, 8.434], [2.504, 10.096, 7.002], [2.319, 4.42, 5.747], [2.261, 8.677, 6.2], [0.765, 8.012, 6.14], [7.31, 7.078, 10.19], [1.303, 0.606, 6.63], [10.314, 9.224, 5.529], [6.197, 7.778, 12.378], [5.412, 8.695, 6.423], [7.575, 3.194, 5.67], [4.532, 4.977, 14.389], [3.119, 8.709, 12.22], [4.458, 3.485, 10.423], [5.324, 7.959, 13.717], [9.188, 0.375, 10.241], [10.214, 3.938, 9.918], [4.936, 7.294, 7.166], [5.343, 3.91, 11.71], [0.614, 2.689, 10.495], [6.409, 2.52, 7.973], [6.594, 1.3, 9.034], [6.242, 6.45, 7.613], [2.048, 2.717, 9.734], [8.523, 5.543, 8.592], [6.973, 6.539, 11.681], [10.264, 0.127, 6.414], [8.174, 1.139, 9.24], [9.093, 8.883, 13.104], [3.002, 7.073, 12.101], [6.926, 6.544, 17.312], [4.146, 9.034, 13.417], [9.132, 2.937, 6.077], [0.816, 5.0, 6.001], [6.099, 10.469, 8.224], [1.837, 7.601, 9.848], [6.217, 2.586, 6.348], [9.75, 4.507, 8.466], [0.473, 6.609, 11.861], [9.269, 3.171, 7.681], [0.504, 5.069, 7.599], [4.152, 6.164, 6.289], [0.719, 6.55, 5.436], [3.724, 9.164, 10.777], [3.755, 4.588, 6.52], [4.416, 4.143, 13.004], [2.544, 9.824, 8.594], [3.454, 4.271, 8.084], [5.996, 5.317, 11.327], [7.463, 6.754, 8.606], [6.538, 2.87, 12.088], [6.443, 0.358, 13.101], [3.888, 0.28, 6.6], [4.923, 3.544, 6.021], [3.069, 8.56, 9.421], [9.679, 10.195, 7.876], [1.596, 6.184, 16.679], [3.442, 2.761, 20.36], [0.717, 2.753, 20.554], [4.847, 8.003, 20.85], [3.475, 1.004, 22.311], [8.726, 1.005, 22.311], [1.471, 4.196, 16.043], [4.585, 0.868, 18.776], [0.71, 6.25, 20.559], [8.72, 4.504, 22.326], [2.237, 4.164, 17.952], [9.928, 4.578, 18.751], [1.508, 2.291, 15.062], [6.857, 9.367, 17.638], [10.094, 4.5, 20.85], [3.471, 4.502, 22.32], [1.036, 0.998, 22.37], [3.278, 4.461, 15.254], [3.434, 6.247, 20.363], [4.471, 6.23, 16.845], [8.684, 6.247, 20.364], [8.65, 6.062, 18.236], [8.693, 2.763, 20.364], [0.717, 9.748, 20.551], [7.35, 4.408, 18.686], [4.504, 8.048, 18.684], [2.184, 2.752, 21.942], [8.723, 8.001, 22.315], [1.615, 9.26, 12.492], [6.282, 8.007, 22.38], [5.563, 7.982, 16.912], [0.58, 0.938, 16.393], [9.4, 6.368, 16.345], [2.244, 1.242, 17.743], [4.847, 4.504, 20.85], [7.435, 2.756, 21.947], [5.963, 9.752, 20.558], [7.993, 3.91, 16.459], [10.38, 2.82, 16.846], [6.296, 8.446, 14.941], [9.623, 7.989, 18.542], [4.592, 4.542, 18.763], [1.595, 9.643, 16.596], [1.032, 8.001, 22.375], [5.976, 4.634, 17.204], [6.286, 1.004, 22.372], [10.098, 7.999, 20.847], [6.28, 4.504, 22.379], [8.658, 9.936, 18.257], [4.852, 1.006, 20.846], [3.471, 8.001, 22.317], [7.43, 6.253, 21.95], [5.968, 2.756, 20.557], [8.826, 2.904, 18.174], [5.96, 6.255, 20.564], [3.041, 9.744, 18.133], [3.441, 9.751, 20.362], [3.035, 6.187, 18.214], [0.506, 7.875, 16.709], [10.627, 4.498, 14.54], [2.183, 9.748, 21.942], [1.967, 7.965, 18.358], [8.693, 9.751, 20.363], [3.54, 2.685, 18.309], [1.029, 4.499, 22.376], [10.104, 1.0, 20.845], [7.433, 9.752, 21.944], [5.113, 2.681, 16.986], [9.993, 0.962, 18.606], [2.179, 6.248, 21.946], [7.15, 0.898, 15.565], [5.894, 0.767, 17.13], [8.736, 3.147, 13.781], [10.558, 2.643, 13.803], [0.689, 2.818, 12.117], [0.569, 7.773, 14.67], [9.506, 9.779, 16.428], [8.397, 0.76, 11.669], [7.502, 1.265, 18.227], [8.124, 10.198, 14.321], [4.591, 6.588, 14.155], [0.27, 8.1, 12.986], [6.021, 4.718, 15.075], [8.469, 4.959, 14.681], [4.448, 9.781, 16.679]]}, "run_times": ["melt and quench of 2 cells with the learned potential PET-MAD, 64 runs (157 atoms): 2,881 to 5,072 s each on 4 vCPUs (AMD EPYC, Intel Xeon).", "r²SCAN relaxation, 128 runs (157 atoms): 194 to 1,286 s each on 16 vCPUs (AMD EPYC, Intel Xeon).", "HSE06 single point, 4 runs (157 atoms): 409 to 692 s each on 16 vCPUs (AMD EPYC)."]}